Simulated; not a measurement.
{"kind": "the pinning of a ferroelectric domain wall by a point defect", "material": "PbTiO₃", "phase": "the tetragonal perovskite (P4mm), whose non-polar parent is cubic", "condition": "a bulk crystal with a and b held at SrTiO₃'s measured lattice constant (doi:10.1007/s002690000103) and c relaxed, as in an epitaxial film", "wall": "180° wall on (100)", "defect": "Mg in place of Ti, with a charge of −2", "site": "at (0.5, 0.5, 0.5) of the non-polar parent's cell", "method": "Plane-wave PAW DFT at 0 K, with no applied field and no zero-point energy, in our DFT code, whose builds are named with the runs below. The main method is r²SCAN+rVV10, on whose forces the structures were relaxed. The periodic cell has 180 sites and two walls, and is 35 Å long. Its vectors are held at the clean cell's, midway through a step. The defect repeats every 7.8 Å along the wall, one to 65 Å², and every energy is for that area. A uniform background balances its charge, with no correction. Its images make a charged sheet, whose field can attract a wall that is more polarisable than a domain. One wall was put at 4 places, 3.9 Å apart. At each, the defect began on its own site, wherever the switching had carried that, and its diffusion wasn't searched. Deep in a domain the defect lies 9.8 Å or more from either wall. Each time DFT relaxed it, the learned potential PET-MAD then relaxed 11 shaken copies, and DFT tried the lowest other forms that it found, and those from the wall's other places, if any. A wall's stated distance leaves out any slide or lean of under a fifth of a step. At its lowest place, the host's moves and any empty site count from a clean cell whose wall lies only about there, which can shift them by 0.1 Å or more. A climbing elastic band joins each place to the next. It began on the clean wall's path, and on another too where PET-MAD found a lower one from other orders of the moving rows. The wall was held flat, so that all the rows of atoms in one plane reverse together, and PET-MAD proposed the band's steps. A wall that moves row by row meets lower barriers. The values in r²SCAN, PBEsol, LDA and HSE06 are single points on the main method's structures, which tend to agree better than separate relaxations would. In one test such points' barriers in the LDA and HSE06 changed by 15 mJ/m² with the cell's length, or about a fifth of a typical 180° wall's. Our DFT code's energies are on a shifted 3×3×1 k-mesh, where the relaxations and the images of the bands had 2×2×1, at a cutoff of 540 eV (510 in HSE06). Its search for lower electronic states was on for each of those points, which were closed shells, without spin.", "numerical_checks": "For 55 cases in AlN, GaN and ZnO, a cell of 1.5 or 2 times the area, with longer columns, changed 54 bindings by 0.012 eV on average (7% of their mean size, and 0.15 eV at most, though some under 0.04 eV rose by half or more), and one by 0.22 eV, or 46% (GaN's N vacancy with a charge of +3, which took another form in the wider cell). But the barrier through the defect, less the clean wall's, fell in 46 of the 47 that have one, on average by about 100% of its mean size, and in nine enough to change its sign. For three defects in PbTiO₃, at 2.25 times the area, those two changes were 27% and 87%. For six at HfO₂'s Pbca wall, at twice the area, they were 7% and 104%, and for a charged vacancy the second changed sign. At another of HfO₂'s (010) walls three bindings fell by 8 to 38%, most for a charged vacancy that had held the wall partway through a step. So barriers, and such bindings, hold only for the cell that is named. Other walls of fluorites, and the niobates, hadn't been compared so. In 16 cases VASP's bindings on the same structures differed by 4% on average. Three times as many shaken copies changed none of 15 defects in AlN, HfO₂ and PbTiO₃ by over 1 meV, but shakes can miss a lower form altogether. Only fluorites can have had such starts, and the method says if they did. ", "series": ["The 180° wall on (100), in PbTiO₃, a bulk crystal with a and b held at SrTiO₃'s measured lattice constant (doi:10.1007/s002690000103) and c relaxed, as in an epitaxial film, with a defect at (0.5, 0.5, 0.5) of the non-polar parent's cell, in a supercell of 180 sites, changing the defect"], "lab_check": "No measured barrier or binding energy was found, nor any directly measured wall energy, so those are unchecked. The check on walls' widths was missed. In the main method PbTiO₃'s 90° wall has a width 2ξ of 3.5 Å, against 10 to 15 Å imaged at room temperature (65 to 77% less), and its energy of 70 mJ/m² is 40% above an estimate from those images (both as quoted in arXiv:cond-mat/0109257). Its 180° wall on SrTiO₃'s lattice goes from −90% to +90% in 1.4 cells, against 2 to 3 (arXiv:2209.01912). BaTiO₃'s 90° wall couldn't be compared, since its unstrained tetragonal phase is unstable at 0 K. PbTiO₃'s c/a is 1.086 in the main method and 1.167 in plain r²SCAN, against 1.064 at room temperature (2 and 10% more; doi:10.1107/S2052520616005114). Fe paired with an oxygen vacancy pins walls more than Nb does, as the hardening of PZT suggests (PMC5458888).", "frame": "The wall lies in the xy plane, with the domain A above it and B below, and a step moves it upwards, so that B grows. From the non-polar parent, A's cations are shifted against its anions towards +x, and B's towards −x, and at a 90° wall both towards +z as well. A row is a line of atoms along x.", "meanings": "The binding energy is how far the lowest of the wall's places lies below the defect deep in the domain that it prefers. It's about zero or negative for a defect that repels the wall. The highest climb is the largest rise from any place to a later one as the wall passes, where steps beyond those calculated are taken to have the clean barrier.", "binding_energy_eV": {"r²SCAN+rVV10": 0.182, "r²SCAN": 0.187, "PBEsol": 0.166, "LDA": 0.188, "HSE06": 0.205}, "energy_deep_in_B_less_that_deep_in_A_eV": {"r²SCAN+rVV10": 0.0, "r²SCAN": 0.0, "PBEsol": 0.0, "LDA": 0.003, "HSE06": 0.001}, "clean_wall's_barrier_eV": {"r²SCAN+rVV10": 0.335, "r²SCAN": 0.349, "PBEsol": 0.336, "LDA": 0.379, "HSE06": 0.417}, "barrier_of_the_step_through_the_defect_upwards_and_downwards_eV": {"r²SCAN+rVV10": [0.182, 0.182], "r²SCAN": [0.19, 0.19], "PBEsol": [0.187, 0.187], "LDA": [0.224, 0.223], "HSE06": [0.228, 0.228]}, "highest_climb_to_pass_the_defect_upwards_and_downwards_eV": {"r²SCAN+rVV10": [0.517, 0.518], "r²SCAN": [0.536, 0.536], "PBEsol": [0.502, 0.501], "LDA": [0.57, 0.567], "HSE06": [0.624, 0.623]}, "agreement": "The methods agree on the sign of the defect's binding energy to the wall, and span 19% of the largest value. The methods agree on the sign of the barrier of the step through the defect, as the mean of its two directions, less the clean wall's, and span 22% of the largest value. The methods agree on the sign of the highest climb to pass the defect, in the harder direction, less the clean wall's barrier, and span 20% of the largest value.", "as_the_wall_passes": {"states": ["defect deep in A", "wall 5.9 Å below the defect", "top of band 1", "wall 2.0 Å below the defect", "top of band 2", "wall 2.0 Å above the defect", "top of band 3", "wall 5.9 Å above the defect", "defect deep in B"], "energies_eV": {"r²SCAN+rVV10": [0.0, -0.047, 0.199, -0.183, -0.001, -0.183, 0.2, -0.047, 0.0], "r²SCAN": [0.0, -0.049, 0.207, -0.187, 0.003, -0.187, 0.207, -0.048, 0.0], "PBEsol": [0.0, -0.044, 0.214, -0.166, 0.021, -0.165, 0.214, -0.043, 0.0], "LDA": [0.0, -0.057, 0.222, -0.188, 0.035, -0.188, 0.225, -0.055, 0.003], "HSE06": [0.0, -0.058, 0.246, -0.205, 0.022, -0.205, 0.248, -0.057, 0.001]}}, "in_r²SCAN+rVV10": {"clean_wall_energy_mJ_per_m2": 177, "single_domain": {"lattice_Å": {"a": 3.905, "c": 4.133}, "tensile_stress_GPa": {"a": 1.4, "c": 0.0}, "change_of_polarisation_as_the_wall_passes_by_Berry_phases_µC_per_cm2": 180.6}, "deep_in_A": {"Mg in place of Ti": {"distances_to_the_nearest_counter_ions_Å": [2.01, 2.04, 2.05, 2.07, 2.07, 2.35], "Bader_charge": 1.76}, "furthest_move_of_a_host_atom": "O, by 0.25 Å"}, "deep_in_B": {"Mg in place of Ti": {"distances_to_the_nearest_counter_ions_Å": [2.01, 2.04, 2.05, 2.06, 2.07, 2.35], "Bader_charge": 1.76}, "furthest_move_of_a_host_atom": "O, by 0.25 Å"}, "at_the_lowest_of_the_wall's_places": {"Mg in place of Ti": {"distances_to_the_nearest_counter_ions_Å": [2.02, 2.04, 2.06, 2.07, 2.07, 2.29], "Bader_charge": 1.76}, "furthest_move_of_a_host_atom": "Pb, by 0.25 Å"}}, "from_the_last_filled_level_to_the_first_empty_one_on_the_k-mesh_deep_in_A_deep_in_B_and_at_the_lowest_place_eV": {"r²SCAN+rVV10": [2.37, 2.36, 2.42], "HSE06": [3.25, 3.25, 3.29], "with_the_walls_and_no_defect": {"r²SCAN+rVV10": 2.45, "HSE06": 3.34}}, "structure_in_r²SCAN+rVV10": {"about": "The atoms within 3.9 Å of the defect at the lowest of the wall's places, in Å from it.", "atoms": ["Mg 0.000 0.000 0.000", "O -0.241 2.002 -0.048", "O -0.239 -0.031 2.026", "O -0.227 -2.044 -0.041", "O -0.046 -0.087 -2.065", "O 2.069 -0.095 -0.090", "O -2.287 -0.051 -0.077", "Pb 1.877 -1.719 -1.886", "Pb -1.800 -1.883 1.872", "Pb -1.775 1.911 1.888", "Pb -2.080 -1.772 -1.785", "Pb 1.838 2.039 -1.951", "Pb -2.047 2.012 -1.770", "Pb 2.306 -1.884 1.883", "Pb 2.314 1.967 1.934", "Ti 0.097 -0.018 3.878"]}, "run_times": ["r²SCAN+rVV10 relaxation of the unit cell in our DFT code, with starts or steps proposed by the learned potential PET-MAD, and its Berry phases, 2 runs (5 atoms): 31 to 37 s each on 8 vCPUs (AMD EPYC).", "r²SCAN+rVV10 relaxations and elastic bands of a clean wall in our DFT code, with starts or steps proposed by the learned potential PET-MAD (45 atoms): 1,074 s on 8 vCPUs (AMD EPYC).", "r²SCAN+rVV10 single points in our DFT code, with a search for lower electronic states (45 atoms): 263 s on 8 vCPUs (AMD EPYC).", "r²SCAN+rVV10 relaxations and elastic bands of the clean wall in the defect's cell, in our DFT code, with starts or steps proposed by the learned potential PET-MAD (180 atoms): 1,959 s on 16 vCPUs (AMD EPYC).", "r²SCAN+rVV10 relaxations of the defect with the wall at one place, in our DFT code, with starts or steps proposed by the learned potential PET-MAD, 6 runs (180 atoms): 347 to 718 s each on 16 vCPUs (AMD EPYC, Intel Xeon).", "r²SCAN+rVV10 relaxations in our DFT code, where the defect's forms at the wall's places differed, from each other's: 8 s on 16 vCPUs (AMD EPYC).", "r²SCAN+rVV10 elastic bands of one step of the wall, in our DFT code, with starts or steps proposed by the learned potential PET-MAD, 3 runs (180 atoms): 1,242 to 1,689 s each on 16 vCPUs (AMD EPYC, Intel Xeon).", "r²SCAN+rVV10 single points in our DFT code, with a search for lower electronic states, 2 runs (180 atoms): 2,057 to 3,205 s each on 16 vCPUs (AMD EPYC, Intel Xeon 6975P-C).", "r²SCAN single points in our DFT code, with a search for lower electronic states, 2 runs (180 atoms): 1,977 to 3,573 s each on 16 vCPUs (AMD EPYC, Intel Xeon 6975P-C).", "PBEsol single points in our DFT code, with a search for lower electronic states, 2 runs (180 atoms): 907 to 1,201 s each on 16 vCPUs (Intel Xeon, Intel Xeon 6975P-C).", "LDA single points in our DFT code, with a search for lower electronic states, 2 runs (180 atoms): 327 to 2,014 s each on 16 vCPUs (AMD EPYC, Intel Xeon Platinum 8124M).", "HSE06 single points in our DFT code, with a search for lower electronic states, 2 runs (180 atoms): 246 to 423 s each on one H100."]}